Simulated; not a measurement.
{"formula": "C20H14CuO10", "space_group": "P-1", "property": "band gap", "method": {"name": "HSE06, without phonons or spin–orbit coupling", "program": "dft", "known_error": "In our tests on nine magnetic oxides of copper, HSE06's gap was always wider than the measured one, by 1.4 eV on average."}, "notes": ["The least direct gap is taken within one spin.", "HSE06's band edges were sought on its k-mesh, at points where the ground state's bands lie at or near their edges, and where its own levels pointed to a narrower gap. So a place that symmetry doesn't fix is usually taken from those bands, and is only rough.", "Excitations within a partly filled d shell can absorb light far below this gap.", "Coordinates of k are in the reciprocal axes of the conventional cell.", "The remaining notes are on the crystal's structure and ground state.", "r²SCAN binds monovalent Cu in oxides too weakly against divalent Cu and the metal, by about 0.1 eV for each Cu atom in our test against measurement. So it makes Cu₂O unstable against CuO and Cu, though the real one is stable.", "r²SCAN+rVV10 can choose the wrong magnetic order, or give one to a crystal that really has none."], "caution": "The crystal's structure or ground state is in some doubt; see the notes after the results.", "values": {"band_gap_eV": 3.38, "gap_type": "between opposite spins", "valence_top_at": "zone-boundary point k = (0.5, 0, 0)", "conduction_bottom_at": "zone-boundary point k = (0.5, 0.5, 0)", "least_direct_gap_eV": 3.45, "least_direct_gap_at": "near k = (0.33, −0.33, 0)", "sizes_of_the_largest_moments_within_atomic_spheres_μB": {"Cu": 0.79}}, "structure": {"cell": {"a": 6.509, "b": 6.666, "c": 10.392, "alpha": 84.26, "beta": 89.56, "gamma": 65.91}, "sites": [["Cu", "1a", 0, 0, 0], ["H", "2i", 0.1383, 0.2935, 0.9361], ["H", "2i", 0.0861, 0.3099, 0.4616], ["H", "2i", 0.125, 0.5983, 0.0711], ["H", "2i", 0.1548, 0.3089, 0.698], ["H", "2i", 0.1556, 0.8085, 0.3716], ["H", "2i", 0.229, 0.2924, 0.2377], ["H", "2i", 0.4648, 0.7549, 0.2203], ["C", "2i", 0.2151, 0.7989, 0.7518], ["C", "2i", 0.2492, 0.2878, 0.4998], ["C", "2i", 0.2883, 0.2862, 0.6303], ["C", "2i", 0.3224, 0.7793, 0.407], ["C", "2i", 0.3647, 0.7745, 0.5382], ["C", "2i", 0.3923, 0.2682, 0.2772], ["C", "2i", 0.4224, 0.2597, 0.4128], ["C", "2i", 0.4353, 0.7577, 0.8042], ["C", "2i", 0.479, 0.7489, 0.9463], ["C", "2i", 0.5029, 0.2516, 0.6767], ["O", "2i", 0.0065, 0.2723, 0.9044], ["O", "2i", 0.0449, 0.8273, 0.8113], ["O", "2i", 0.1918, 0.8055, 0.6195], ["O", "2i", 0.3252, 0.8611, 0.0179], ["O", "2i", 0.3239, 0.3684, 0.0103]], "relaxed_in": "r²SCAN+rVV10", "starting_structure": "a measured one from the Crystallography Open Database"}, "ground_state": {"method": "r²SCAN+rVV10", "program": "dft", "energy_above_hull_meV_per_atom": 193, "band_gap_eV": 1.56, "magnetic_order": "ferromagnetic", "kind_of_order_is_decided_in_this_method": false}, "notes_on_the_results": {"notes": ["The valence top is in the minority spin, and the conduction bottom in the other.", "The remaining notes are on the crystal's structure and ground state.", "The magnetic order is undecided, since the lowest states are too close to rank with confidence.", "The gap depends on the order: in r²SCAN+rVV10 and on the same k-points, another state, with opposed spins and no net moment, has a gap that is 0.06 eV wider."]}, "run_times": {"this_property": ["HSE06 single point with band energies, 2 runs (45 atoms, 18 k-points, spin-polarised): 43 s (bands at 1 k-point) and 50 s (bands at 6 k-points) on 16 vCPUs (AMD EPYC)."]}}